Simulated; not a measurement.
{"formula": "MnFe", "space_group": "Pmmn", "property": "orbital make-up of the electronic states", "method": {"name": "r²SCAN, with Löwdin's projections of the states", "program": "our DFT code", "known_error": "In our tests on 61 crystals, our DFT code and VASP agreed within 0.05 eV on a centre and 1 point on a share nine times in ten, but another choice of orbitals often changes a share by 10 to 60% of itself, and typically moves a centre by 0.1 eV, or by 0.3 for an early metal's d and 0.7 for a metal's p."}, "notes": ["Our DFT code projects the states on free atoms' orbitals, made orthogonal by Löwdin's method, and our own script averages over energy, so counts and shares are approximate.", "A shell's centre is the mean energy of the middle 80% of its filled states, over all its element's atoms, and its marks are the means around their 10% and 90% points. Its count includes its share of the bonds, so a formally empty shell has one too.", "Energies are from the Fermi level, and states are counted down to −12 eV. A shell may have gaps between its marks, so its centre is a mean and needn't be a level. Weight in a distant band can pull a mark far out, and the centre too.", "Densities of states are of both spins, and are converged to about 5%, except beside narrow peaks and in dips. Those at the Fermi level are averaged over about 0.1 eV, so beside a steep edge they take in its tail.", "The rest of the states lies in shells that aren't named, such as most elements' outer s, or in no orbital, as between the atoms. Most metals' empty p shells aren't projected on, so their neighbours' counts and shares take in part of that weight.", "The remaining notes are on the crystal's structure and ground state.", "r²SCAN puts the magnetic metals Cr, Fe and Co too low in energy beside many of their compounds, so one that has been made can seem unstable, most of all where that element is among its competing phases.", "r²SCAN can give a metal moments that are too large, or that the real one lacks, and can choose the wrong order.", "r²SCAN's large moments on Mn made several metals' volumes over 5% too large in our tests."], "caution": "The crystal's structure or ground state is in some doubt; see the notes after the results.", "structure": {"origin_choice": 2, "cell": {"a": 3.023, "b": 3.972, "c": 4.188}, "sites": [["Mn", "2a", 0.25, 0.25, 0.02], ["Fe", "2b", 0.25, 0.75, 0.4942]], "relaxed_in": "r²SCAN", "starting_structure": "a calculated one from the Alexandria database"}, "values": {"filled_shells": {"Mn 3d": {"electrons_per_atom": 5.7, "centre_eV": -3.23, "lower_mark_eV": -4.7, "upper_mark_eV": -1.1}, "Fe 3d": {"electrons_per_atom": 6.7, "centre_eV": -2.8, "lower_mark_eV": -4.7, "upper_mark_eV": -1.0}}, "states_at_the_fermi_level_per_eV_per_atom": 0.41, "mean_states_per_eV_per_atom_in_ranges_from_the_fermi_level": {"−1.5 to 0 eV": 0.99, "−0.3 to 0 eV": 0.38, "0 to 0.3 eV": 0.57, "0 to 1.5 eV": 1.05}, "shares_at_the_fermi_level_percent": {"Fe 3d": 43, "Mn 3d": 34, "the rest": 22}, "states_at_the_fermi_level_per_eV_per_atom_of_its_element": {"Mn 3d": 0.28, "Fe 3d": 0.35}}, "ground_state": {"method": "r²SCAN", "program": "our DFT code", "energy_above_hull_meV_per_atom": 48, "magnetic_order": "antiferromagnetic"}, "notes_on_the_results": {"notes": ["Within 1.5 eV of the Fermi level the density of states, per eV and atom and averaged over about 0.1 eV, is highest (1.52) at the lower end of that range. Within 1.5 eV of the Fermi level it is lowest (0.38) at −0.20 eV.", "The remaining notes are on the crystal's structure and ground state.", "The crystal's relaxation moved far from the starting structure."]}, "run_times": {"this_property": ["Our DFT code, r²SCAN single point with density of states (8 atoms, 540 k-points, 2,992-point k-mesh for the density of states, spin-polarised): 31 s on 16 vCPUs (AMD EPYC)."]}}